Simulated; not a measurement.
{"formula": "EuAl2Cl8", "space_group": "P2/c", "property": "Bader charges", "method": {"name": "r²SCAN+rVV10, with Bader's analysis of the density", "program": "our DFT code", "known_error": "In our tests on over 100 crystals, our DFT code's and VASP's mean charges of an element differed by 0.01 e in the median, and by about 0.3 e at most, in perchlorates, where our DFT code's match a calculation with all the electrons."}, "notes": ["A Bader charge is not an oxidation state: in a salt it's usually smaller, and in an alloy it also counts how the atoms share the space.", "Our own script averages the atoms' charges, and gives any maximum of the density on a bond between two like atoms of a non-metal or metalloid to those atoms.", "The remaining notes are on the crystal's structure and ground state.", "r²SCAN can make the volume of a compound of divalent Eu 5% too small.", "r²SCAN puts europium's filled 4f states too high, so the real gap may be much wider than r²SCAN's.", "r²SCAN+rVV10 can choose the wrong magnetic order, or give one to a crystal that really has none."], "caution": "The crystal's structure or ground state is in some doubt; see the notes after the results.", "values": {"mean_charges_e": {"Eu": 1.61, "Al": 2.46, "Cl": -0.82}, "mean_basin_volumes_Å3": {"Eu": 20.2, "Al": 4.5, "Cl": 32.7}}, "structure": {"cell": {"a": 6.687, "b": 6.927, "c": 12.783, "beta": 92.29}, "sites": [["Eu", "2e", 0, 0.1696, 0.25], ["Al", "4g", 0.1807, 0.2559, 0.9137], ["Cl", "4g", 0.1242, 0.1697, 0.6185], ["Cl", "4g", 0.2645, 0.4924, 0.3278], ["Cl", "4g", 0.2329, 0.327, 0.076], ["Cl", "4g", 0.351, 0.0086, 0.8676]], "relaxed_in": "r²SCAN+rVV10", "starting_structure": "a calculated one from the Materials Project"}, "ground_state": {"method": "r²SCAN+rVV10", "program": "our DFT code", "energy_above_hull_meV_per_atom": 0, "magnetic_order": "ferromagnetic", "kind_of_order_is_decided_in_this_method": false}, "notes_on_the_results": {"notes": ["The remaining notes are on the crystal's structure and ground state.", "The magnetic order is undecided, since the lowest states are too close to rank with confidence.", "The gap depends on the order: in r²SCAN+rVV10 and on the same k-points, another state, with opposed spins and no net moment, has a gap that is 0.10 eV wider."]}, "run_times": {"this_property": ["Our DFT code, r²SCAN+rVV10 single point with Bader charges (22 atoms, 64 k-points, spin-polarised): 70 s on 16 vCPUs (AMD EPYC)."]}}